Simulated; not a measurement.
{"material": "R-3m PdCoO₂(0001) on I4/mcm Ta₂Si(101)", "family": "joints between two conductors", "design": {"substrate": "Ta2Si", "film": "PdCoO2", "fit": 1}, "method": "One abrupt interface between two stoichiometric slabs in vacuum, at 0 K, with the film strained to the substrate. Indices are on the axes of each space group's standard setting. Each crystal was relaxed beforehand in r²SCAN+rVV10 in VASP. The learned potential PET-MAD ranked its faces and endings, and with D3 chose the arrangement, and but for magnetic metals and some other magnets set the film's thinning and inner displacements and each slab's far face, which DFT holds as they are. r²SCAN+rVV10 in our DFT code (PAW, 480 eV, dipole correction) relaxed up to 6 Å on each side of the interface, and the same atoms of each slab alone, for up to three pairs of endings. The values are those of the pair with the highest work of separation less the cost of its two cuts, which is the potential's less what the bare slabs gain in DFT.", "check_against_measurements": {"summary": "The works were compared with published values for 30 pairs. The 6 pairs of solid elements, whose values rest on estimated surface energies, were 0.27 J/m² off (root mean square), but the 24 of a metal on a carbide, nitride or boride, mostly measured as liquid drops and then raised by 28% (the median by which the solid metals' calculated surface energies exceed their liquids' measured surface tensions), were 1.3 J/m² too high on average, and their differences hardly beat predicting none (1.15 against 1.26 J/m²). The work functions of 41 faces, nearly all of elements, were 0.31 eV off, and 0.11 eV too low on average. Works between other compounds, and the distance, are unchecked. About a fifth of the library was added after this comparison: most of its magnets, ordered alloys and semimetals, every crystal of over 24 atoms, and those with Pr, Nd or a noble gas.", "properties": {"work of separation": {"bar": "missed, with an error in a change of 1.18 J/m², against a bar of 0.45 and 1.44 for predicting no change", "least_change_taken_as_resolved": "1.45 J/m²"}, "contact potential": {"bar": "missed, with an error in a change of 0.41 eV, against a bar of 0.30 and 0.82 for predicting no change", "least_change_taken_as_resolved": "0.45 eV"}}}, "warnings": ["Nothing tests how far the two crystals would react in time, or whether this interface could be grown. Other faces, endings or oxygen contents can give very different values."], "caution": "Some of these results are doubtful; see the notes after them.", "substrate": {"formula": "Ta2Si", "space_group": "I4/mcm", "lattice_lengths_A": [6.152, 6.152, 5.042], "face": "(101)", "cells_in_the_ending": 1, "outer_planes_before_relaxing": "Ta, Si at 0.3 Å, Ta at 0.7 Å, Ta at 1.9 Å", "on_the_relaxed_bare_face": "each element's outermost atom lies at a depth of 0.0 Å for Si and 0.1 Å for Ta", "bare_work_function_eV": 4.07}, "film": {"formula": "PdCoO2", "space_group": "R-3m", "lattice_lengths_A": [2.817, 2.817, 17.74], "face": "(0001)", "cells_in_the_ending": 1, "outer_planes_before_relaxing": "Pd, O at 2.0 Å, Co at 3.0 Å", "on_the_relaxed_bare_face": "each element's outermost atom lies at a depth of 0.0 Å for Pd, 2.0 Å for O and 3.0 Å for Co", "note": "The lattice lengths are the unstrained crystal's, and the bare levels the strained film's.", "bare_work_function_eV": 4.45}, "fit": "7 cells of PdCoO₂(0001) on 2 of Ta₂Si(101), with [10-10] along [1-1-1], in 48.9 Å² and 92 atoms; the film is strained by +3.0% and −1.3% in the plane and −0.1% along its normal", "values": {"work_of_separation_J_per_m2": 5.67, "shortest_distance_across_A": 2.3, "contact_potential_eV": 0.37}, "standard_errors": {}, "definitions": {"work_of_separation_J_per_m2": "The energy to part the interface into two relaxed slabs, with the film still strained.", "shortest_distance_across_A": "The shortest distance between an atom of the substrate and one of the film.", "contact_potential_eV": "The film's work function less the substrate's, on the bare faces that join."}, "search": ["the learned potential PET-MAD, with D3's dispersion, relaxed 32 placings of 2 pairs of endings, and has a work of separation of 5.63 J/m² for this one", "Ta₂Si ends, before relaxing and in one cell of its face, in Ta, Si at 0.3 Å, Ta at 0.7 Å, Ta at 1.9 Å", "PdCoO₂ ends, before relaxing and in one cell of its face, in Pd, O at 2.0 Å, Co at 3.0 Å"], "other_endings": ["in the same DFT with PdCoO₂ ending in O, Co at 1.0 Å, O at 1.9 Å, which ranks 1.43 J/m² behind: contact potential +3.81 eV and work of separation 4.27 J/m², with a bare work function of 7.89 eV for PdCoO₂ and O–Si nearest across (its joined cell's furthest atom, of Si, moved 0.30 Å)"], "bonding": "shortest distance across 2.30 Å (Pd–Si, the film's atom first); contacts within 1.17 times their covalent radii and 0.7 Å of both atoms' shortest: Pd–Si 14.3 per nm² at 2.30–2.80 Å, Pd–Ta 34.7 per nm² at 2.43–2.98 Å", "structure": {"cell_A": [[5.028, 0.0, 0.0], [-2.5, 9.733, 0.0], [0.0, 0.0, 35.84]], "symbols": "Ta Si Ta Ta Si Ta Ta Si Ta Ta Si Ta Ta Si Ta Ta Si Ta Ta Si Ta Ta Si Ta Ta Si Ta Ta Si Ta Ta Si Ta Ta Si Ta O Co O Pd O Co O Pd O Co O Pd O Co O Pd O Co O Pd O Co O Pd O Co O Pd O Co O Pd O Co O Pd O Co O Pd O Co O Pd O Co O Pd O Co O Pd O Co O Pd", "substrate_atoms": 36, "positions_from_the_learned_potential_A": [[-0.79, 4.57, 7.12], [0.52, 0.44, 7.04], [1.89, 2.67, 7.68], [4.34, 2.1, 8.83], [0.67, 4.37, 9.2], [1.89, 0.18, 9.51], [1.89, 2.68, 10.76], [-0.62, 3.39, 11.11], [4.47, 0.78, 11.48], [1.86, 0.17, 12.71], [3.17, 2.43, 13.07], [0.66, 3.14, 13.41], [4.49, 0.74, 14.65], [1.92, 1.48, 15.0], [3.26, 3.74, 15.33], [0.62, 3.12, 16.67], [0.84, 0.48, 17.16], [3.37, 1.19, 17.1], [0.48, 9.44, 7.12], [1.79, 5.3, 7.04], [-1.87, 7.54, 7.68], [0.57, 6.97, 8.83], [1.93, 9.23, 9.2], [3.15, 5.05, 9.51], [-1.87, 7.54, 10.76], [0.65, 8.26, 11.11], [0.7, 5.65, 11.48], [3.12, 5.04, 12.7], [-0.6, 7.3, 13.06], [1.91, 8.0, 13.4], [0.65, 5.63, 14.66], [3.15, 6.35, 14.97], [-0.49, 8.59, 15.33], [1.97, 8.03, 16.62], [1.87, 5.41, 16.99], [-0.62, 6.04, 17.18], [3.31, 2.35, 28.8], [2.47, 3.74, 27.94], [1.61, 5.14, 26.96], [1.62, 5.14, 25.0], [1.64, 5.15, 22.99], [3.27, 2.38, 22.1], [2.43, 3.74, 21.1], [3.0, 3.77, 18.19], [0.81, 9.3, 28.8], [2.46, 0.96, 27.94], [1.61, 2.36, 26.96], [1.61, 2.36, 25.0], [1.61, 2.37, 23.03], [0.76, 9.29, 22.08], [2.41, 0.98, 21.2], [2.14, 1.17, 19.22], [0.8, 0.96, 28.8], [-0.05, 2.35, 27.94], [-0.91, 3.75, 26.96], [-0.9, 3.75, 25.0], [-0.89, 3.77, 23.01], [0.74, 0.96, 22.11], [-0.1, 2.36, 21.17], [-0.2, 2.21, 19.1], [0.8, 6.52, 28.8], [-0.04, 7.92, 27.94], [-0.9, 9.31, 26.96], [-0.89, 9.31, 25.0], [-0.89, 9.29, 23.01], [0.77, 6.54, 22.02], [-0.08, 7.94, 21.09], [-0.34, 8.36, 18.25], [-1.71, 7.91, 28.8], [2.47, 9.31, 27.94], [4.12, 0.97, 26.96], [4.13, 0.97, 25.0], [4.12, 0.96, 23.03], [-1.73, 7.91, 22.04], [2.41, 9.31, 21.13], [2.14, 9.32, 19.04], [0.8, 3.74, 28.8], [-0.05, 5.13, 27.94], [-0.9, 6.53, 26.96], [-0.89, 6.53, 25.0], [-0.88, 6.53, 22.98], [0.78, 3.76, 22.07], [-0.05, 5.13, 21.08], [0.47, 4.77, 19.06], [3.32, 5.13, 28.8], [2.47, 6.52, 27.94], [1.61, 7.92, 26.96], [1.62, 7.92, 25.0], [1.63, 7.91, 23.0], [3.29, 5.13, 22.02], [2.44, 6.54, 21.07], [2.47, 6.63, 18.98]], "relaxed_positions_A": [[-0.79, 4.57, 7.12], [0.52, 0.44, 7.04], [1.89, 2.67, 7.68], [4.34, 2.1, 8.83], [0.67, 4.37, 9.2], [1.89, 0.18, 9.51], [1.89, 2.68, 10.76], [-0.62, 3.39, 11.11], [4.47, 0.78, 11.48], [1.88, 0.17, 12.75], [3.18, 2.42, 13.08], [0.66, 3.12, 13.41], [4.46, 0.77, 14.72], [1.9, 1.47, 15.04], [3.21, 3.73, 15.34], [0.62, 3.1, 16.68], [0.78, 0.46, 17.17], [3.31, 1.22, 17.17], [0.48, 9.44, 7.12], [1.79, 5.3, 7.04], [-1.87, 7.54, 7.68], [0.57, 6.97, 8.83], [1.93, 9.23, 9.2], [3.15, 5.05, 9.51], [-1.87, 7.54, 10.76], [0.65, 8.26, 11.11], [0.7, 5.65, 11.48], [3.14, 5.03, 12.74], [-0.6, 7.29, 13.07], [1.92, 8.0, 13.4], [0.62, 5.65, 14.71], [3.13, 6.34, 15.01], [-0.54, 8.58, 15.34], [1.93, 8.0, 16.64], [1.84, 5.4, 17.03], [-0.64, 6.07, 17.22], [3.31, 2.35, 28.85], [2.47, 3.74, 28.0], [1.61, 5.14, 27.02], [1.62, 5.14, 25.05], [1.64, 5.15, 23.05], [3.27, 2.38, 22.15], [2.43, 3.74, 21.15], [2.99, 3.8, 18.21], [0.81, 9.3, 28.85], [2.46, 0.96, 28.0], [1.61, 2.36, 27.02], [1.61, 2.36, 25.05], [1.61, 2.37, 23.08], [0.77, 9.29, 22.13], [2.42, 0.97, 21.26], [2.11, 1.21, 19.29], [0.8, 0.96, 28.85], [-0.05, 2.35, 28.0], [-0.91, 3.75, 27.02], [-0.9, 3.75, 25.05], [-0.89, 3.77, 23.06], [0.75, 0.96, 22.15], [-0.1, 2.35, 21.2], [-0.23, 2.21, 19.12], [0.8, 6.52, 28.85], [-0.04, 7.92, 28.0], [-0.9, 9.31, 27.02], [-0.89, 9.31, 25.05], [-0.89, 9.29, 23.07], [0.77, 6.54, 22.08], [-0.08, 7.93, 21.13], [-0.33, 8.42, 18.25], [-1.71, 7.91, 28.85], [2.47, 9.31, 28.0], [4.12, 0.97, 27.02], [4.13, 0.97, 25.05], [4.12, 0.96, 23.09], [-1.73, 7.91, 22.09], [2.41, 9.31, 21.18], [2.14, 9.32, 19.08], [0.8, 3.74, 28.85], [-0.05, 5.13, 28.0], [-0.9, 6.53, 27.02], [-0.89, 6.53, 25.05], [-0.88, 6.52, 23.04], [0.78, 3.76, 22.11], [-0.06, 5.13, 21.13], [0.46, 4.8, 19.1], [3.32, 5.13, 28.85], [2.47, 6.52, 28.0], [1.61, 7.92, 27.02], [1.62, 7.92, 25.05], [1.63, 7.9, 23.06], [3.28, 5.13, 22.08], [2.44, 6.54, 21.12], [2.49, 6.63, 19.02]], "largest_force_eV_per_A": 0.072}, "notes_on_the_results": {"warnings": ["The crystals have begun to react or mix, and the values include that. These atoms have lost at least half of their shortest bonds to their own crystal, and are bonded to the other: 2 Pd of PdCoO₂ (from O to Si)."]}, "run_times": ["structure search with the learned potential PET-MAD and D3 (92 atoms): 315 s on 16 vCPUs (Intel Xeon).", "r²SCAN+rVV10 relaxation of a slab in our DFT code, 5 runs (36 to 92 atoms): 53 to 319 s each on 16 vCPUs (Intel Xeon).", "r²SCAN+rVV10 single point of a slab in our DFT code, 5 runs (36 to 92 atoms): 31 to 308 s each on 16 vCPUs (AMD EPYC, Intel Xeon)."]}